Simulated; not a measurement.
{"what": "Modifying a surface, as before an etch: H replaced by Cl, on Ge(110), with one H on each top Ge atom", "coverage": "1 exchange in the cell, which is 0.7 per nm², or 1/6 for each (1×1) cell of the unreconstructed face", "series": "The coverage changes, through 1, 3, 6, 9 and 12 in the cell.", "method": "Plane-wave PAW DFT in our DFT code, with a smooth cutoff centred on 570 eV, a Γ-centred 3×3 mesh, a dipole correction, and Gaussian smearing of 0.02 eV, extrapolated to zero. Slabs and gases were relaxed in r²SCAN+rVV10. RPBE, rev-vdW-DF2 and HSE06 are single points on the r²SCAN+rVV10 structures and lattice, and of those only rev-vdW-DF2 has dispersion. The cell keeps the untreated lattice, so a modified layer can be strained. Energies have no zero-point, thermal or spin–orbit terms, and none is a barrier. Each slab's energy had a search for lower electronic states, spin-polarised ones included (a lighter one in HSE06). Each gas is the lowest of a few shapes, in each functional's own lowest spin, which needn't be the measured ground state.", "starting_surface": "Ge₆₀H₂₄, over 135.8 Å². The slab was cut from the bulk crystal, with 5 atomic layers and an H-capped back. The lowest layer and its H are held.", "search": "Basin hopping with short anneals, on the learned potentials PET-MAD-XS and PET-MAD-S (1.6), which have no spin, tried 5,473 structures, with the added atoms on the surface, in its bonds and beneath it. The lowest structures on like materials and with other added elements were also tried here, first on a learned potential. The surface's own atoms could move, but none was added or lost beyond the exchange, which fixes only the net composition. A structure didn't count if a molecule had come off (but for a hydride that hydrogen bonds hold), if two like added atoms had bonded, if one lay among the held atoms, or if it stood over 6 Å above the starting top. DFT calculated 2 of them and relaxed 2, with PET-MAD-S choosing the optimiser's steps. The lowest in this cell needn't be the real surface's form, nor one that it can reach.", "known_errors": "This kind's check against measurements passed for structures, and missed for energies and levels. In r²SCAN+rVV10, 25 bond lengths of adatoms on metals, Si and Ge were off by a mean 1.3% (0.03 Å), and the commonest site was right in all 30 layers, though for I on Ni(100) the lowest structure was a rebuilt one, and not the measured overlayer. It overbound H, O, Cl and I on metals by a mean 12% of the bond to the free atom (0.41 eV in 14 cases, against a mark of 8%), and by 28% in the four with a halogen. On those 14, rev-vdW-DF2 erred by 12% and RPBE by 5%. They take the lowest calculated coverage, which can be below the measured one. In r²SCAN+rVV10, eight changes of a work function, ionisation energy or electron affinity were off by a mean 38% (0.51 eV, against a mark of 25%), and 11 of 12 measured signs were right. The largest error was 87% (2.6 eV), for O on diamond, where the search found a rebuilt layer that the real surface needn't have. No binding energy was checked on a semiconductor. Against nine measured enthalpies of reactions among main-group gases, the bare electronic energies were off by a mean 2% (0.16 eV) in r²SCAN+rVV10, 8% in RPBE, 5% in rev-vdW-DF2 and 2% in HSE06. Against four of tungsten's fluorides, which also lack spin–orbit coupling, r²SCAN+rVV10 overbound by a mean 7% (0.9 eV). Removal energies haven't been checked against measurements, and aren't etch rates. They can jump by several eV between coverages, with how well the hole heals. Of about 1,600 whose remaining atoms another calculation also reached, a fifth were over 10% lower with the rest in its lowest known form. RPBE's removal energies can be far below the others'. In one test each on Si, TiN and HfO₂, relaxing the slabs in RPBE at its own volume raised them by 1, 5 and 19% (up to 0.65 eV), which closed under a fifth of that difference. A second search, twice as hard and from another seed, ended over 0.05 eV a cell above or below the first in 3 of 78 plain overlayers, and in 33 of 76 rebuilt layers. Those 33 differed by a median 3% of the mean reaction energy (0.04 eV), and four by over 10%. On the same structures and one k-point, VASP differed from our DFT code by a mean 0.7% in both 173 reaction energies (0.01 eV) and 100 removal energies (0.03 eV).", "lowest_structure_in_r²SCAN+rVV10": "The added atoms lie on the surface, and break none of its back bonds.", "reaction_energies_eV (negative is downhill)": [{"reaction": "H(surface) + HCl(g) → Cl(surface) + H₂(g)", "mean_from_the_starting_surface": {"r²SCAN+rVV10": -0.74, "RPBE": -0.52, "rev-vdW-DF2": -0.77, "HSE06": -0.52}, "methods_on_its_sign": "they agree"}, {"reaction": "H(surface) + 1/2 Cl₂(g) → Cl(surface) + 1/2 H₂(g)", "mean_from_the_starting_surface": {"r²SCAN+rVV10": -1.7, "RPBE": -1.42, "rev-vdW-DF2": -1.63, "HSE06": -1.5}, "methods_on_its_sign": "they agree"}], "taking_off_an_atom": {"about": "The energy to take one atom of the surface into the gas, alone or with ligands from within 5 Å. PET-MAD-S ranked up to 12 unlike atoms that have enough within that reach, mostly with only their own and the nearest others, and DFT relaxed what the easiest of those left behind. That had no further search, so each value is an upper bound on its reaction's energy in this cell. A lone atom was taken from a modified site. Bonds and moves are net changes, since a like atom can drop into the hole. Only these products were tried.", "from_this_surface": [{"leaves_as": "GeCl(g)", "its_unpaired_electrons_in_r²SCAN+rVV10": 1, "energy_eV": {"r²SCAN+rVV10": 4.57, "RPBE": 3.2, "rev-vdW-DF2": 3.92, "HSE06": 4.17}, "methods_on_the_sign": "they agree", "bonds_cut": {"Ge–Ge": 3, "Ge–H": 1, "Ge–Cl": 1}, "net_bonds_gained_by_the_rest": {"Ge–Ge": 1, "Ge–H": 1}, "its_ligands": "It had none of its 1 ligand, and took 1 from other atoms.", "atoms_tried": 5, "largest_move_of_the_rest_Å": 2.12}], "from_the_starting_surface": [{"leaves_as": "GeH(g)", "its_unpaired_electrons_in_r²SCAN+rVV10": 1, "energy_eV": {"r²SCAN+rVV10": 5.27, "RPBE": 4.0, "rev-vdW-DF2": 4.51, "HSE06": 5.09}, "methods_on_the_sign": "they agree", "bonds_cut": {"Ge–Ge": 3}, "net_bonds_gained_by_the_rest": {"Ge–Ge": 2}, "its_ligands": "It had 1 of its 1 ligand already.", "atoms_tried": 2, "largest_move_of_the_rest_Å": 1.29, "doubts": ["Some of these results are doubtful; see the notes after them."], "notes_on_the_results": {"doubts": ["It has little or no gap in r²SCAN+rVV10, and the mesh was chosen for a slab with one."]}}]}, "the_modified_layer": {"about": "All in r²SCAN+rVV10, as means over each group. For the surface's own atoms, two numbers are the values before and after the modification. Bonds are judged by distance. A back bond joins two of the starting surface's atoms, other than H and terminal groups, and counts as broken once it's 25% longer or another atom has gone into it. ICOHP (more negative for a stronger covalent bond, and not a bond energy) and the bond order ICOBI come from our DFT code's own, still provisional projection, and compare only between bonds of the same elements. Bader's charges are left out where their basins are in doubt. Löwdin's depend on the projection, and show only trends.", "added_atoms": [{"atoms": "1 Cl, bonded to 1 Ge", "height_over_those_Å": 1.82, "Bader_charge_e": -0.58, "Löwdin_charge_e": -0.28, "Cl–Ge": {"length_Å": 2.206, "ICOHP_eV": -5.76, "ICOBI": 0.82}}], "lowest_and_highest_added_atom_over_the_starting_top_Å": [0.5, 0.5], "mean_distance_to_the_nearest_like_added_atom_Å": {"Cl": 11.31}, "the_surface's_atoms": [{"atoms": "1 Ge, bonded to 1 Cl of the added atoms", "rise_Å": -0.07, "Bader_charge_e": [0.31, 0.44], "change_of_Löwdin_charge_e": 0.22, "back_bonds_an_atom": {"before": 3.0, "kept": 3.0}, "kept_back_bonds": {"to": "Ge", "length_Å": [2.433, 2.435], "ICOHP_eV": [-5.32, -5.32], "ICOBI": [0.921, 0.889]}}], "broken_back_bonds_in_the_cell": 0}, "levels_eV": {"about": "The edges are the highest filled and lowest empty levels on the mesh, from the vacuum over the top face. The whole slab's are often states of its untreated back, so the upper half's take only levels with a third or more of their weight above about the starting slab's middle, and can jump by 1 eV or more as a level crosses that share. They are a thin slab's, which may be surface states, and aren't the bulk's ionisation energy or electron affinity.", "edges": {"r²SCAN+rVV10": {"before": {"whole_slab": [-4.43, -3.41], "upper_half": [-4.43, -3.41]}, "after": {"whole_slab": [-4.67, -3.64], "upper_half": [-4.67, -3.64]}}, "HSE06": {"before": {"whole_slab": [-4.59, -3.19], "upper_half": [-4.59, -3.19]}, "after": {"whole_slab": [-4.84, -3.43], "upper_half": [-4.84, -3.43]}}}, "rise_of_the_vacuum_level_over_the_held_atoms'_potential": {"r²SCAN+rVV10": 0.24, "RPBE": 0.23, "rev-vdW-DF2": 0.24, "HSE06": 0.25}}, "other_structures": {"others_that_r²SCAN+rVV10_relaxed_to_within_0.01_to_0.2_eV_a_cell": 0, "some_with_other_sites_or_bonds (which needn't be the next lowest)": [{"r²SCAN+rVV10_energy_above_this_one_eV_a_cell": 1.02, "added_atoms": "1 Cl bonded to 1 Ge. Broken bonds of the surface's own: 1. New ones: 1."}]}, "structure": {"about": "Relaxed in r²SCAN+rVV10, in Cartesian Å, and without its 48 deepest atoms.", "cell": [[12.0, 0.0, 0.0], [0.0, 11.313, 0.0], [0.0, 0.0, 30.0]], "added": ["Cl 8.00 9.65 12.94"], "others": ["H 10.05 0.56 12.46", "H 5.95 0.56 12.46", "H 4.01 9.36 12.46", "H 11.99 9.36 12.46", "H 9.99 6.18 12.45", "H 6.01 6.18 12.45", "H 8.00 3.72 12.45", "H 2.00 0.55 12.44", "H 2.00 6.19 12.44", "H 0.01 3.73 12.43", "H 3.99 3.73 12.43", "Ge 5.99 1.44 11.21", "Ge 10.01 1.44 11.21", "Ge 8.00 2.81 11.20", "Ge 4.00 8.47 11.20", "Ge 0.00 8.47 11.20", "Ge 2.00 7.09 11.19", "Ge 2.00 1.44 11.19", "Ge 5.97 7.06 11.19", "Ge 10.02 7.06 11.19", "Ge 4.00 2.83 11.18", "Ge 0.00 2.83 11.18", "Ge 8.00 8.41 11.12", "Ge 10.01 0.01 9.24", "Ge 5.99 0.01 9.24", "Ge 8.00 4.23 9.23", "Ge 2.00 0.00 9.22", "Ge 12.00 9.90 9.22", "Ge 4.00 9.90 9.22", "Ge 2.00 5.67 9.21", "Ge 3.99 4.24 9.21", "Ge 0.01 4.24 9.21", "Ge 6.00 5.64 9.21", "Ge 10.00 5.64 9.21", "Ge 8.00 9.92 9.21"]}, "run_times": ["r²SCAN+rVV10 relaxation of the starting surface in our DFT code, with other functionals' single points (84 atoms): 1,181 s on 16 vCPUs (AMD EPYC).", "r²SCAN+rVV10 relaxations of a gas in our DFT code, with other functionals' single points, 5 runs (2 atoms): 29 to 582 s each on 8 vCPUs (AMD EPYC).", "relaxations with the treatment undone, on the learned potential PET-MAD-S (1.6): 107 s on 16 vCPUs (AMD EPYC 9755).", "r²SCAN+rVV10 relaxations of the surfaces that products leave behind, in our DFT code, with other functionals' single points, 3 runs (82 atoms): 1,580 to 8,324 s each on 16 vCPUs (AMD EPYC, AMD EPYC 9755).", "HSE06 single points in our DFT code, from r²SCAN+rVV10's states, 3 runs (82 to 84 atoms): 64 to 112 s each on one H100.", "a look for atoms to remove, on the learned potential PET-MAD-S (1.6): 17 s on 16 vCPUs (Intel Xeon).", "basin hopping on the learned potentials PET-MAD-XS and PET-MAD-S (1.6), 2 runs (84 atoms): 805 to 828 s each on 16 vCPUs (AMD EPYC, Intel Xeon).", "r²SCAN+rVV10 relaxations of a coverage's candidates in our DFT code, with other functionals' single points (84 atoms): 1,409 s on 16 vCPUs (AMD EPYC).", "relaxations with a learned potential, and not DFT, 4 runs (84 atoms): 1 s each on one shared H100."]}